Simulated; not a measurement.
{"formula": "RaAl2Br8", "space_group": "P2/c", "property": "electric field gradients and quadrupole couplings", "method": {"name": "r²SCAN+rVV10", "program": "dft", "known_error": "In our tests on 74 crystals, 83 quadrupole couplings of various elements lay typically 10% from the measured ones, and within 25% four times in five, though small ones can be far off."}, "notes": ["The gradients are for atoms at rest. Vzz is the tensor's principal value of largest size. A coupling is the size of eQVzz/h, for the isotope's tabulated quadrupole moment Q (Stone, IAEA, INDC(NDS)-0833, 2021). A site's number counts its element's sites in the structure's order.", "We haven't compared a gradient at Ra with measurement, so the known error doesn't cover it.", "The values leave out spin–orbit coupling.", "The remaining notes are on the crystal's structure and ground state.", "Nearly all the compounds of Ra from which the hull is built are copies of like elements' compounds, so a missing competing phase is likelier than usual.", "The gap of a halide in r²SCAN+rVV10 is typically 25 to 35% too narrow, by our tests."], "caution": "Some of these results are doubtful; see the notes after them.", "structure": {"cell": {"a": 8.391, "b": 7.396, "c": 13.069, "beta": 103.9}, "sites": [["Ra", "2e", 0, 0.1422, 0.25], ["Al", "4g", 0.2184, 0.2851, 0.9504], ["Br", "4g", 0.0609, 0.2251, 0.6021], ["Br", "4g", 0.2783, 0.428, 0.4014], ["Br", "4g", 0.3015, 0.2677, 0.1319], ["Br", "4g", 0.3544, 0.0772, 0.8708]], "relaxed_in": "r²SCAN+rVV10", "starting_structure": "a guess, made by putting other elements into another crystal's structure, with its cell estimated from like compounds, by learned potentials and a fit to DFT's volumes"}, "values": {"sites": {"Ra": {"Vzz_1e21_V_per_m2": -10.9, "asymmetry": 0.85}, "Al": {"Vzz_1e21_V_per_m2": 0.32, "asymmetry": 0.95, "isotope": "27Al", "quadrupole_coupling_size_MHz": 1.15, "highest_NQR_line_MHz": 0.306}, "Br1": {"Vzz_1e21_V_per_m2": 24.1, "asymmetry": 0.22, "Vzz_axis": "towards a neighbouring Al", "isotope": "79Br", "quadrupole_coupling_size_MHz": 180, "highest_NQR_line_MHz": 90.5}, "Br2": {"Vzz_1e21_V_per_m2": 27.6, "asymmetry": 0.33, "Vzz_axis": "towards a neighbouring Al", "isotope": "79Br", "quadrupole_coupling_size_MHz": 206, "highest_NQR_line_MHz": 105}, "Br3": {"Vzz_1e21_V_per_m2": 27.0, "asymmetry": 0.27, "Vzz_axis": "towards a neighbouring Al", "isotope": "79Br", "quadrupole_coupling_size_MHz": 202, "highest_NQR_line_MHz": 102}, "Br4": {"Vzz_1e21_V_per_m2": 26.4, "asymmetry": 0.37, "Vzz_axis": "towards a neighbouring Al", "isotope": "79Br", "quadrupole_coupling_size_MHz": 197, "highest_NQR_line_MHz": 101}}}, "ground_state": {"method": "r²SCAN+rVV10", "program": "dft", "energy_above_hull_meV_per_atom": 0, "magnetic_order": "none"}, "notes_on_the_results": {"notes": ["By Löwdin's projections, Br2's p orbital along the axis of Vzz holds 1.62 electrons, and the two across it 1.88 each on average; Br3's p orbital along the axis of Vzz holds 1.62 electrons, and the two across it 1.88 each on average; Br4's p orbital along the axis of Vzz holds 1.63 electrons, and the two across it 1.87 each on average. These counts move charge from anions to cations, so they compare only between sites with like neighbours, and to about 0.03 electron. In our tests such counts followed large changes of a gradient, but not always those of about 10%.", "Where the asymmetry is near 1, Vzz's sign and axis say little.", "The remaining notes are on the crystal's structure and ground state.", "The crystal's relaxation moved far from the starting structure."]}, "run_times": {"this_property": ["r²SCAN+rVV10 single point with electric field gradients (22 atoms, 60 k-points): 33 s on 16 vCPUs (Intel Xeon).", "r²SCAN+rVV10 single point (22 atoms, 60 k-points): 52 s on 16 vCPUs (Intel Xeon).", "Together these used 23 vCPU-minutes."]}}